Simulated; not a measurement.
{"film": "amorphous InGaZnO₄ of low density (5.53 g/cm³)", "defect": "one added H", "method": "Plane-wave PAW DFT in VASP 6.6.1, with the potentials In_d, Ga_d_GW, Zn, O and H, at 450 eV, in a periodic amorphous cell of about 72 metal atoms, made self-consistent at the one k-point (¼, ¼, ¼). Each run begins with a rough one in PBEsol, which in a charged cell gives a BRMIX warning, as it starts from neutral atoms. Every run is a single point at a structure that r²SCAN relaxed in our DFT code, in a cell that a learned potential had quenched. A defect's structure is a minimum from a search about one site. It needn't be the lowest there, nor its charge the stable one. The cell has one defect for about 100 O, and a uniform background cancels any charge. Its O are matched to the perfect film's by the least movement, which also names any vacant site, and a distance from the defect is from the nearest of that site and its H. r²SCAN and LAK are meta-GGAs, and HSE06 is a screened hybrid. A quadrupole coupling, as NMR sees it, is C_Q = eQV_zz/h, where V_zz is the largest principal value in size of the electric field gradient at the nucleus, with the atoms at rest and no spin. η is that tensor's asymmetry, from 0 to 1, and near 1 the sign of C_Q means little. Q is 2.85783 for ²H, −25.58 for ¹⁷O, 772 for ¹¹⁵In, 107 for ⁷¹Ga and 122 for ⁶⁷Zn, in mb (Pyykkö, Mol. Phys. 116, 1328, 2018), the last good to 8%. The cores are frozen, so their polarisation is left out. The atoms described are any H, any hydroxyl's O, the nearest metal to any H on metal and, where electrons are trapped, the nearby metal or pair of metals whose spheres gain most s electrons in r²SCAN. Beside an H, those must also match the metals that hold the electrons in our DFT code. If that leaves no O or no metal, the most changed one is added, which is that within 4 Å whose 1s level the defect moves most, up or down. In, Ga and Zn count as bonded to O within 2.65, 2.35 and 2.5 Å, and to H within 2.45, 2.2 and 2.25, and H to O within 1.3.", "film's_making": "The film is modelled by 8 cubic, periodic and stoichiometric cells of 168 atoms, with no surface and no hydrogen of their own. A learned potential cooled each from a melt, at 10 K/ps from 1,900 to 700 K, in a swollen box that it then released, which left it less dense, with wider voids. r²SCAN relaxed the cells to zero pressure, though a cube keeps a shear stress of about 1 GPa, and aged them: it put a vacancy (neutral, and +2) or a proton at each O, or a hydride beside each metal atom, relaxed, undid that and relaxed again, and kept any form that was over 0.04 eV lower with no O–O or metal–metal bond. A wider search can still find lower ones. A sputtered or ALD film isn't made so, and its structure may differ.", "known_errors": "Against PySCF's r²SCAN with all electrons in 11 small molecules, the gradients at In, Ga and Zn were on average 10 to 12% too small with the usual potentials, and 2 to 4% with semicore ones, which free the next s and p shells. With either they were about 4% too small at O, and 3% too large at H. In four cells of amorphous InGaZnO₄, semicore potentials raised In's by 10%, Ga's by 9% and Zn's by 4%. No value here is corrected for that. In five defects' cells with the usual potentials, a cutoff of 600 eV or four k-points moved an element's in r²SCAN by under 1% on average. No larger cell was tried, and no second code has repeated a film.", "lab_check": "Against seven measured couplings of Zn, Ga and O in crystalline oxides and hydroxides, r²SCAN's median miss was 20%, which misses our bar of 15%, LAK's 20% and HSE06's 18%. r²SCAN's were 20 to 26% too small at three Ga, 43% at the one Zn, and up to 17% too large at three O. With semicore potentials, which we tried afterwards, its median miss was 18%. We found none at In or H, or in a film.", "series": "Quadrupole couplings: added H atoms in amorphous InGaZnO₄ of low density (5.53 g/cm³)", "cell": {"name": "cell 1, site 158", "atoms_with_no_defect": "In24 Ga24 Zn24 O96", "side_Å": 13.11, "film's_density_g/cm³": 5.53}, "charge": "+1", "hydrogen_is": "a hydroxyl", "atoms_within_4_Å_of_the_defect_or_described_below,_by_their_numbers_in_this_cell,_xyz_in_Å": "H 168: 0.00 0.00 0.00; O 157: -0.86 -0.31 -0.31; O 158: 2.07 -1.36 -0.58; O 132: 0.34 -1.92 1.89; In 19: -1.74 -1.86 0.97; In 11: -0.73 -1.65 -2.05; Ga 38: 1.27 -2.62 0.47; O 136: -0.33 -3.11 -0.39; O 79: -2.76 -1.77 -1.10; O 125: 0.97 -1.09 -3.19; In 23: 3.62 -0.14 0.09; O 122: 3.28 1.96 0.30; Ga 47: -0.16 -1.59 3.62; O 149: 3.33 0.04 2.17", "nuclei": [{"nucleus": "²H of atom 168", "is": "a hydroxyl's H", "neighbours_(and_how_many_O_each_metal_has)": "nearest O at 0.965 and 2.54 Å; its O has In at 2.19 Å (6 O), In at 2.20 Å (6 O)", "C_Q_MHz": {"r²SCAN": 0.307, "LAK": 0.308, "HSE06": 0.309}, "η": {"r²SCAN": 0.04, "LAK": 0.04, "HSE06": 0.04}}, {"nucleus": "¹⁷O of atom 157", "is": "a hydroxyl's O", "neighbours_(and_how_many_O_each_metal_has)": "In at 2.19 Å (6 O), In at 2.20 Å (6 O); H at 0.965 Å", "from_the_defect_Å": 0.97, "in_the_perfect_film": "Ga at 1.89 Å (5 O), In at 2.08 Å (6 O), In at 2.20 Å (6 O)", "moved_from_there_Å": 1.22, "in_the_perfect_film_in_r²SCAN": {"C_Q_MHz": 5.22, "η": 0.25}, "C_Q_MHz": {"r²SCAN": -6.31, "LAK": -6.45, "HSE06": -6.33}, "η": {"r²SCAN": 0.9, "LAK": 0.86, "HSE06": 0.9}}, {"nucleus": "¹¹⁵In of atom 11", "is": "the most changed metal within 4 Å", "neighbours": "O at 2.12, 2.17, 2.19, 2.24, 2.24 and 2.25 Å; nearest metal In at 3.19 Å", "from_the_defect_Å": 2.73, "in_the_perfect_film": "O at 2.14, 2.17, 2.20, 2.20, 2.21 and 2.34 Å; nearest metal Ga at 3.13 Å", "moved_from_there_Å": 0.21, "in_the_perfect_film_in_r²SCAN": {"C_Q_MHz": -155, "η": 0.56}, "C_Q_MHz": {"r²SCAN": -163, "LAK": -159, "HSE06": -173}, "η": {"r²SCAN": 0.92, "LAK": 0.93, "HSE06": 0.91}}], "other_atoms_within_4_Å": {"columns": "the atom (and its neighbours), its distance from the defect in Å, C_Q in MHz in the perfect film in r²SCAN, the same here in r²SCAN, LAK and HSE06, and η here in r²SCAN", "rows": ["O 158 (In2Ga) 2.54 4.66 4.35 4.03 4.55 0.58", "O 132 (InGa2) 2.72 5.12 -5.00 -4.60 -5.20 0.87", "In 19 (6 O) 2.72 -222 217 214 229 0.23", "Ga 38 (4 O) 2.95 16.8 16.0 16.0 16.6 0.46", "O 136 (In3Ga) 3.15 3.21 2.85 2.64 2.94 0.57", "O 79 (In2GaZn) 3.45 -2.48 -3.20 -3.06 -3.26 0.06", "O 125 (In3) 3.50 5.92 5.48 4.98 5.79 0.14", "In 23 (5 O) 3.62 -182 157 155 165 0.77", "O 122 (InGa2Zn) 3.84 -2.98 -2.93 -2.75 -3.07 0.45", "Ga 47 (4 O) 3.96 -16.9 18.2 18.1 18.8 0.92", "O 149 (InGaZn) 3.98 4.20 3.86 3.45 4.07 0.62"]}, "run_times": ["r²SCAN ground state, with core levels and field gradients, in VASP, 2 runs (168 to 169 atoms): 942 to 1,008 s each on 16 vCPUs (AMD EPYC, Intel Xeon).", "LAK ground state, with core levels and field gradients, in VASP (169 atoms): 653 s on 16 vCPUs (AMD EPYC).", "HSE06 ground state, with core levels and field gradients, in VASP (169 atoms): 3,759 s on 16 vCPUs (AMD EPYC)."]}